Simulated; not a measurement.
{"formula": "Bi3InSe6", "space_group": "R3m", "property": "phonon spectrum", "method": {"name": "harmonic phonons by finite displacements in r²SCAN+rVV10", "program": "The DFT code for the forces and phonopy 4.13 for the interpolation, with our own scripts for the force constants and sums", "known_error": "In our tests of r²SCAN on insulators without moments, the highest optical frequency at Γ, without any longitudinal shift, was typically 1.3% from the measured one (91 crystals) and the entropy at 298 K 1.2% (62), with nine in ten within about 6 and 4%, but one soft polar mode was 30% too low."}, "notes": ["The force constants are from frozen waves at 4 distinct wavevectors, on a superlattice that is at least 8 Å across.", "The LO–TO splitting is from Born charges and ε∞ found by perturbation theory with r²SCAN.", "The optical frequencies at Γ are without the shift of the longitudinal modes.", "The sums over the modes are given whether or not the crystal survives to each temperature, and leave out anharmonicity and thermal expansion.", "An instability between the calculated wavevectors could be missed, as could a weak one to a uniform strain.", "The Debye temperature is that of a Debye spectrum with the same mean frequency, and can lie far from the usual one, which rests on the sound waves.", "The dispersion's lines are in the reciprocal axes of the conventional cell, and run from Γ up to the wave that doubles the primitive cell. A point with * is interpolated, which is least sure for the lowest branches, and can make a real mode imaginary. At ζ = 0 the longitudinal modes have their shift for that direction. On a superlattice under 10 Å across, a low mode with * can be off by half or more, as one was in our test of HfVGe.", "Wavevectors q are in the reciprocal axes of the conventional cell.", "The vibrations are calculated without spin–orbit coupling, which can shift them with such heavy atoms.", "The remaining notes are on the crystal's structure and ground state.", "The ground state's two gaps alone don't show whether spin–orbit coupling has inverted the bands.", "Without spin–orbit coupling, the gap in r²SCAN+rVV10 of a compound of Pb, Bi or Po can be far wider than the real one, as it is in PbTe and Bi₂Te₃.", "With spin–orbit coupling a gap in r²SCAN+rVV10 is usually too narrow, unless the bands are inverted, so it needn't be nearer the real one than the gap without."], "caution": "Some of these results are doubtful; see the notes after them.", "values": {"has_imaginary_modes": false, "highest_frequency_cm-1": 193, "optical_frequencies_at_gamma_cm-1": [16, 16, 27, 35, 35, 40, 40, 69, 69, 70, 78, 87, 87, 135, 135, 137, 137, 140, 140, 151, 161, 161, 162, 176, 186, 188, 191], "highest_longitudinal_frequency_at_gamma_cm-1": 193, "frequencies_at_zone_boundary_cm-1": {"q = (0, 0, 3/2)": [10, 10, 12, 12, 17, 19, 36, 36, 40, 40, 69, 69, 71, 77, 87, 87, 134, 134, 137, 137, 140, 140, 161, 161, 161, 162, 185, 186, 188, 193], "q = (0, 1/2, 1)": [38, 44, 45, 47, 54, 54, 57, 58, 72, 74, 86, 88, 89, 92, 102, 112, 124, 128, 130, 132, 137, 141, 150, 151, 161, 166, 167, 169, 181, 183], "q = (1/2, 0, 1/2)": [38, 44, 45, 47, 54, 54, 57, 58, 72, 74, 86, 88, 89, 93, 102, 112, 124, 128, 130, 133, 137, 141, 149, 152, 162, 166, 167, 170, 181, 183]}, "dispersion_cm-1": {"(ζ, 0, 0)": {"ζ = 0": [0, 0, 0, 16, 16, 27, 35, 36, 40, 40, 69, 70, 78, 78, 87, 127, 135, 135, 137, 140, 140, 150, 151, 161, 162, 176, 184, 186, 188, 191], "ζ = 3/4*": [35, 40, 41, 44, 46, 47, 51, 55, 67, 68, 80, 87, 88, 106, 122, 123, 126, 127, 131, 133, 135, 148, 154, 158, 163, 168, 170, 174, 175, 190], "ζ = 3/2": [38, 44, 45, 47, 54, 54, 57, 58, 72, 74, 86, 88, 89, 92, 102, 112, 124, 128, 130, 132, 137, 141, 150, 151, 161, 166, 167, 169, 181, 183]}, "(ζ, ζ, 0)": {"ζ = 0": [0, 0, 0, 16, 16, 27, 35, 36, 40, 40, 69, 70, 78, 78, 87, 127, 135, 135, 137, 140, 140, 150, 151, 161, 162, 176, 184, 186, 188, 191], "ζ = 1/3*": [37, 43, 44, 46, 60, 61, 62, 67, 80, 82, 91, 95, 116, 117, 118, 118, 119, 125, 129, 130, 132, 133, 134, 137, 154, 155, 156, 171, 174, 180], "ζ = 1/2": [38, 44, 45, 47, 54, 54, 57, 58, 72, 74, 86, 88, 89, 92, 102, 112, 124, 128, 130, 132, 137, 141, 150, 151, 161, 166, 167, 169, 181, 183]}, "(0, 0, ζ)": {"ζ = 0": [0, 0, 0, 16, 16, 27, 35, 35, 40, 40, 69, 69, 70, 78, 87, 87, 135, 135, 137, 137, 140, 140, 161, 161, 161, 162, 185, 187, 188, 193], "ζ = 3/4*": [6, 6, 9, 15, 15, 24, 36, 36, 40, 40, 69, 69, 70, 77, 87, 87, 135, 135, 137, 137, 140, 140, 161, 161, 161, 162, 185, 186, 188, 193], "ζ = 3/2": [10, 10, 12, 12, 17, 19, 36, 36, 40, 40, 69, 69, 71, 77, 87, 87, 134, 134, 137, 137, 140, 140, 161, 161, 161, 162, 185, 186, 188, 193]}}, "density_of_states": {"bin_width_cm-1": 10, "percent_of_modes": [0, 0, 1, 3, 11, 10, 4, 6, 5, 3, 3, 4, 10, 10, 5, 5, 8, 7, 4, 0]}, "mean_frequency_cm-1": 108, "mean_frequency_by_element_cm-1": {"Bi": 76, "In": 101, "Se": 125}, "debye_temperature_of_the_mean_frequency_K": 207, "widest_gap_cm-1": 0, "zero_point_energy_meV_per_atom": 20.1, "vibrational_free_energy_meV_per_atom": {"50 K": 19, "100 K": 11, "200 K": -18, "298 K": -58, "600 K": -228, "1000 K": -512}, "vibrational_entropy_J_per_K_mol_atoms": {"50 K": 8.1, "100 K": 19.6, "200 K": 34.9, "298 K": 44.5, "600 K": 61.7, "1000 K": 74.4}, "isochoric_heat_capacity_J_per_K_mol_atoms": {"50 K": 12.5, "100 K": 20.1, "200 K": 23.5, "298 K": 24.3, "600 K": 24.8, "1000 K": 24.9}, "isochoric_specific_heat_at_298_K_J_per_g_K": 0.2, "mean_on_site_force_constant_N_per_m": {"Bi": 93, "In": 91, "Se": 80}, "rms_displacement_along_one_axis_at_298_K_Å": {"Bi": 0.112, "In": 0.13, "Se": 0.109}, "rms_displacement_along_one_axis_at_0_K_Å": {"Bi": 0.037, "In": 0.045, "Se": 0.045}, "rms_displacement_by_axis_at_298_K_Å": {"Bi": {"c": 0.131, "perpendicular to c": 0.101}, "In": {"c": 0.152, "perpendicular to c": 0.118}, "Se": {"c": 0.118, "perpendicular to c": 0.103}}}, "structure": {"cell": {"a": 4.096, "c": 58.049}, "sites": [["Bi", "3a", 0, 0, 0], ["Bi", "3a", 0, 0, 0.1028], ["Bi", "3a", 0, 0, 0.5035], ["In", "3a", 0, 0, 0.6023], ["Se", "3a", 0, 0, 0.1972], ["Se", "3a", 0, 0, 0.2994], ["Se", "3a", 0, 0, 0.4089], ["Se", "3a", 0, 0, 0.6936], ["Se", "3a", 0, 0, 0.803], ["Se", "3a", 0, 0, 0.9136]], "relaxed_in": "r²SCAN+rVV10", "starting_structure": "a calculated one from the Materials Project"}, "ground_state": {"method": "r²SCAN+rVV10", "program": "dft", "energy_above_hull_meV_per_atom": 4, "magnetic_order": "none"}, "notes_on_the_results": {"notes": ["The zone's boundary is listed only where a wave doubles the cell. The softest mode there has 65% of its kinetic energy on Bi and 35% on Se, and moves the atoms mostly perpendicular to c.", "The spectrum has no gap wider than 6 cm⁻¹.", "The displacements are rough, since they rest on long waves that slide layers, chains or molecules past one another."]}, "run_times": {"this_property": ["r²SCAN+rVV10 single point (10 atoms, 128 k-points): 23 s on 4 vCPUs (AMD EPYC).", "r²SCAN+rVV10 single point, 70 runs: from 14 s (10 atoms, 128 k-points) to 46 s (20 atoms, 64 k-points) on 16 vCPUs (AMD EPYC), summing to 35 min.", "r²SCAN DFPT permittivity and Born charges with their ground state (10 atoms, 169 k-points, further k-points of its own for the field's response): 1.9 min on 16 vCPUs (AMD EPYC).", "phonopy, phonon spectrum and thermal properties from given force constants (10 atoms): 4 s on 4 vCPUs (AMD EPYC).", "phonopy, phonon density of states from given force constants (10 atoms): 3 s on 4 vCPUs (AMD EPYC).", "phonopy, phonon dispersion from given force constants (10 atoms): 2 s on 4 vCPUs (AMD EPYC).", "Together these used 10 vCPU-hours."]}}